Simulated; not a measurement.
{"formula": "Ba2LaCu3O7", "space_group": "P4mm", "property": "relaxed structure and formation energy", "method": {"name": "r²SCAN", "program": "dft", "known_error": "On oxides and halides in our tests, it missed measured formation enthalpies by 0.07 eV per atom and volumes by 1% on average. Its competing phases and elements may have used any of our builds. Put on one zero, their energies agreed within 0.13 meV per atom in nine of ten, but about one magnetic run in fifty ended in another state."}, "notes": ["A learned potential took the relaxation's first steps, and DFT finished it. No distortion of lower symmetry was looked for, except any that an order of spins or orbitals brings, so the crystal may be unstable against one.", "The hull is built from a list of measured and predicted phases of these elements, in the same method. Most of those were relaxed by a learned potential and then loosely by DFT, which in a few left the potential's cell as it was.", "In our tests the cohesive energies of 22 transition metals missed by 0.4 eV per atom on average, and a compound carries its elements' errors in proportion.", "The states at the Fermi level are averaged over about 0.1 eV.", "A label such as Ba1 counts that element's sites, in the structure's order.", "The formation energy is relative to bcc Ba, double hcp La, fcc Cu and O₂ molecules.", "The relaxed crystal is itself among the listed phases, one from the Materials Project.", "Without a U, r²SCAN can turn an insulating oxide or halide with moments into a metal.", "r²SCAN can give a metal moments that are too large, or that the real one lacks, and can choose the wrong order."], "values": {"formation_energy_eV_per_atom": -1.98, "energy_above_hull_meV_per_atom": 52, "cohesive_energy_eV_per_atom": 5.02, "band_gap_eV": 0.0, "states_at_fermi_level_per_eV_per_atom": 0.1, "unenhanced_sommerfeld_coefficient_mJ_per_K2_per_mol_of_atoms": 0.22, "density_g_per_cm3": 6.62, "volume_Å3_per_atom": 13.82, "magnetic_order": "antiferromagnetic", "kind_of_order_is_decided_in_this_method": true, "net_moment_μB_per_formula_unit": 0.0, "dimensions_of_bonding": 3, "is_polar": true, "nearest_neighbours_Å": {"Cu–O": 1.96, "La–O": 2.46, "Ba–O": 2.63}, "neighbours": {"Ba1": "12 O (4 at 2.79, 4 at 2.90 and 4 at 3.11 Å) [BaO₁₂ cuboctahedron]", "Ba2": "8 O (4 at 2.63 and 4 at 2.92 Å) [distorted BaO₈ cube]", "La": "8 O (4 at 2.46 and 4 at 2.58 Å) [LaO₈ cube]", "Cu1 and Cu3": "5 O at 1.96 to 2.00 Å [CuO₅ square pyramid]", "Cu2": "4 O at 1.97 Å [CuO₄ square]", "O1 and O2": "2 Cu at 1.96 to 1.99 Å (165 to 180° apart) and 4 Ba at 2.63 to 2.90 Å", "O3 and O4": "2 Cu at 1.97 to 2.00 Å (161 to 177° apart), 2 La at 2.46 to 2.58 Å and 2 Ba at 2.92 to 3.11 Å"}, "shortest_distances_of_other_pairs_Å": {"La–Cu": 3.27, "Ba–Cu": 3.35, "Cu–Cu": 3.51, "Ba–La": 3.81, "Ba–Ba": 3.86, "La–La": 3.94}, "lowest_mixture_of_other_formulas": [{"formula": "Ba2LaCu4O8", "space_group": "Cmmm", "share_of_atoms": 0.641, "formation_energy_eV_per_atom": -1.875, "structure_is_by_analogy": true}, {"formula": "BaLa2CuO5", "space_group": "P4/mbm", "share_of_atoms": 0.154, "formation_energy_eV_per_atom": -2.884, "structure_is_from": "our own calculations"}, {"formula": "Ba4Cu2O7", "space_group": "P2_1/c", "share_of_atoms": 0.111, "formation_energy_eV_per_atom": -2.115, "structure_is_by_analogy": true}, {"formula": "Ba2Cu3O6", "space_group": "P2/m", "share_of_atoms": 0.094, "formation_energy_eV_per_atom": -1.609, "structure_is_from": "Alexandria"}], "energy_above_that_mixture_meV_per_atom": 52}, "structure": {"cell": {"a": 3.944, "c": 11.549}, "sites": [["Ba", "1a", 0, 0, 0], ["Ba", "1a", 0, 0, 0.3342], ["La", "1a", 0, 0, 0.6643], ["Cu", "1b", 0.5, 0.5, 0.1608], ["Cu", "1b", 0.5, 0.5, 0.5161], ["Cu", "1b", 0.5, 0.5, 0.8201], ["O", "1b", 0.5, 0.5, 0.9909], ["O", "2c", 0.5, 0, 0.184], ["O", "2c", 0.5, 0, 0.5202], ["O", "2c", 0.5, 0, 0.7917]], "relaxed_in": "r²SCAN", "before_relaxation": {"source": "a calculated one from the Materials Project", "space_group": "P4mm", "cell": {"a": 3.993, "c": 11.594}, "sites": [["Ba", "1a", 0, 0, 0], ["Ba", "1a", 0, 0, 0.3384], ["La", "1a", 0, 0, 0.6657], ["Cu", "1b", 0.5, 0.5, 0.1607], ["Cu", "1b", 0.5, 0.5, 0.522], ["Cu", "1b", 0.5, 0.5, 0.8226], ["O", "1b", 0.5, 0.5, 0.9916], ["O", "2c", 0.5, 0, 0.1845], ["O", "2c", 0.5, 0, 0.5258], ["O", "2c", 0.5, 0, 0.7948]]}}, "notes_on_the_results": {"notes": ["Through its 12 O, Ba1 shares faces with 5 Ba, 1 La and 8 Cu, and corners with 8 Ba and 4 La. Through its 8 O, Ba2 shares faces with 1 Ba and 1 La, edges with 4 Ba and 8 Cu, and corners with 4 Ba and 4 La. Through its 8 O, La shares faces with 2 Ba, edges with 4 La and 8 Cu, and corners with 8 Ba. Through its 5 O, Cu1 shares faces with 4 Ba, edges with 4 Ba, and corners with 5 Cu (Cu–O–Cu 165 to 180°). Through its 4 O, Cu2 shares edges with 4 Ba and 4 La, and corners with 4 Cu (Cu–O–Cu 177°). Through its 5 O, Cu3 shares faces with 4 Ba, edges with 4 La, and corners with 5 Cu (Cu–O–Cu 161 to 180°).", "Another structure of this formula, one from the Materials Project in space group Pmmm, lies 46 meV per atom below the crystal. That structure has a formation energy of −2.026 eV per atom and 13.8 Å³ per atom, and is listed with 13 atoms in its primitive cell. On its own mesh of k-points, that structure's gap is zero in r²SCAN (a full calculation may find another magnetic order, and a gap that differs by about 1 eV). The Materials Project or the COD lists a sample in that space group."]}, "run_times": {"relaxation_and_ground_state": ["The learned potential PET-MAD, first guess at the structure, which DFT may not use (13 atoms): 9 s on 4 vCPUs (AMD EPYC).", "r²SCAN single point, 6 runs (13 atoms): from 7 s (144 k-points, light settings) to 36 s (144 k-points, spin-polarised, light settings) on 4 vCPUs, summing to 2.5 min.", "r²SCAN single point, 21 runs (spin-polarised): from 13 s to 40 s (both of those: 26 atoms, 72 k-points, light settings) on 16 vCPUs, summing to 7.7 min.", "r²SCAN relaxation, 3 runs (spin-polarised): from 21 s (13 atoms, 200 k-points, 6 steps) to 75 s (26 atoms, 294 k-points, 4 steps) on 16 vCPUs (Intel Xeon), summing to 2.1 min.", "r²SCAN single point with band energies (26 atoms, 294 k-points, bands at 72 k-points, spin-polarised): 1.8 min on 16 vCPUs (Intel Xeon).", "Together these used 3.3 vCPU-hours."]}}